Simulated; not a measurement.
{"subject": "a clean grain boundary", "material": "Mo (bcc)", "boundary": "Σ33 (714)[11-2] symmetric tilt boundary", "method": "Plane-wave PAW DFT in our DFT code, at 0 K, without vibrations or spin–orbit coupling. The cell is a periodic bicrystal of 66 atoms, with two equivalent boundaries about 13 Å apart. r²SCAN relaxed its atoms (to 0.01 eV/Å, from a shaken start in place of the program's test for saddles) and its third vector, with the other two held at r²SCAN's bulk lattice. The boundary's energy is the bicrystal's excess over the perfect crystal, on the same k-points in the plane. The work of separation is the energy to part one boundary into two faces in the same repeat, so it has no plastic work and no larger reconstruction. The faces are as the cut leaves them, and may keep part of the boundary. r²SCAN relaxed the faces on a coarser mesh, and their energy is on the bicrystal's. The values in PBEsol and RPBE are single points on r²SCAN's structures, scaled evenly to each method's own bulk volume. The bicrystal's mesh has 84 k-points, a Gaussian smearing of 0.15 eV is extrapolated to none, and the smooth cutoff's middle is 450 eV in r²SCAN, 450 eV in PBEsol and 450 eV in RPBE. The search for lower electronic states was on for these energies.", "search": "Potentials only proposed the structures. 1,337 trials, many with annealing, varied the grains' slide and the boundary's number of atoms, in repeats of up to 2 coincidence cells. Most ran on the learned potential NEP89, and the learned potential PET-MAD ranked the best. The first two searches, which were independent, ended on the same energy. r²SCAN relaxed 4 candidates, and this is the lowest that ended soundly, or the simplest within 0.003 J/m² plus 0.7% of it. The cut is the weakest that the potential found among 51 flat and wavy ones.", "lab_check": "This sort missed its lab check, of clean boundaries in metals. The median of three of our higher-energy boundaries stood for a polycrystal. The energies were measured hot, and ours are at 0 K. Works of separation are unchecked.", "our_tests": "These are of samples from all our crystals. Of 62 boundaries searched again, about three times as long and from other seeds, 4 fell by 3 to 5% in energy and no other by over 1%. In 30, grains 1.7 times as thick changed the energy by 1.3% on average (at most 6.5%), and the excess volume by 0.03 Å (10% of its mean). Relaxing 13 again, with no symmetry and the program's own tolerances and test for saddles, left 12 within 0.5%, while one grain of the other transformed. On six, VASP's r²SCAN was within 3% of our DFT code's in the work of separation, and in the energy within 4%, or 0.003 J/m² for a twin of 0.02.", "geometry": {"relation": "The upper grain is the lower one turned by 180° about the boundary's normal.", "disorientation_deg": 33.6, "lower_grain's_directions": {"x": "[11-2]", "y": "[-131]"}, "r²SCAN_lattice_constants_A": [3.151, 3.151, 3.151], "in_series": ["symmetric tilt about [11-2], at 117.0° (the tilt angle, which is 0° on (1-10))"]}, "boundary_energy_J_m2": {"r²SCAN": 2.231, "PBEsol": 2.192, "RPBE": 1.999}, "work_of_separation_J_m2": {"r²SCAN": 4.44, "PBEsol": 4.71, "RPBE": 3.82}, "agreement": "The methods agree on the sign of the boundary's energy, and span 10% of r²SCAN's value. The methods agree on the sign of the work of separation, and span 20% of r²SCAN's value.", "r²SCAN_form": {"about": "A bond joins atoms within 3.8 Å. An atom is disturbed if its nearest shells, of twelve or more atoms, lie, as a root mean square, over a tenth of the shortest bond from their places in either grain. A hole's radius is the distance from its middle to the nearest nucleus. Counts are for one boundary.", "excess_volume_A3_per_A2": 0.3, "repeat_in_coincidence_cells": 1, "repeat's_area_A2": 40.3, "the_boundary's_plane_is": "a glide plane", "disturbed_atoms_per_nm2": 34.7, "net_bonds_missing_per_nm2": 5.0, "bonds_cut_in_separation_per_nm2": 59.5, "shortest_distances_A": {"bicrystal": {"Mo–Mo": 2.42}, "bulk": {"Mo–Mo": 2.73}}, "roomiest_hole's_radius_A": {"bicrystal": 2.18, "bulk": 1.76}}, "r²SCAN_sites": {"about": "The 8 most disturbed of the boundary's unlike sites, and then the bulk's.", "columns": ["element", "height_over_the_boundary_A", "in_each_repeat", "bonds", "shortest_bond_A", "mean_bond_A", "voronoi_volume_A3", "bader_charge_e"], "rows": [["Mo", 0.56, 2, 12, 2.42, 2.9, 15.9, -0.18], ["Mo", 0.65, 2, 14, 2.61, 3.0, 17.3, 0.05], ["Mo", 1.03, 2, 16, 2.61, 3.13, 17.7, 0.08], ["Mo", 1.66, 2, 13, 2.42, 2.93, 15.7, -0.1], ["Mo", 1.86, 2, 14, 2.68, 2.98, 17.0, 0.07], ["Mo", 2.3, 2, 14, 2.5, 2.97, 16.4, 0.02], ["Mo", 2.69, 2, 13, 2.64, 2.88, 15.7, -0.06], ["Mo", 3.08, 2, 14, 2.7, 2.9, 15.7, 0.05], ["Mo", "bulk", null, 14, 2.73, 2.91, 15.6, 0.0]]}, "r²SCAN_other_forms": [{"repeat_in_coincidence_cells": 1, "boundary_energy_J_m2": 2.275, "excess_volume_A3_per_A2": 0.26}, {"repeat_in_coincidence_cells": 1, "boundary_energy_J_m2": 2.279, "excess_volume_A3_per_A2": 0.28}], "r²SCAN_structure": {"about": "The relaxed bicrystal, in Cartesian Å. One boundary lies at z = 13.10, and the other at about 0.", "cell": [[7.718, 0.0, 0.0], [0.0, 5.225, 0.0], [0.0, 0.0, 26.203]], "atoms": ["Mo 4.46 2.58 0.56", "Mo 5.75 0.17 0.65", "Mo 7.08 3.17 1.03", "Mo 0.66 0.94 1.66", "Mo 1.93 3.73 1.86", "Mo 3.22 1.27 2.30", "Mo 4.50 4.14 2.69", "Mo 5.81 1.75 3.08", "Mo 7.06 4.61 3.43", "Mo 0.64 2.28 3.84", "Mo 1.94 5.11 4.23", "Mo 3.22 2.73 4.61", "Mo 4.51 0.35 5.00", "Mo 5.79 3.20 5.38", "Mo 7.08 0.83 5.79", "Mo 0.65 3.69 6.15", "Mo 1.93 1.31 6.55", "Mo 3.21 4.15 6.95", "Mo 4.50 1.79 7.31", "Mo 5.79 4.64 7.72", "Mo 7.07 2.26 8.10", "Mo 0.64 5.11 8.50", "Mo 1.92 2.73 8.87", "Mo 3.22 0.34 9.26", "Mo 4.52 3.22 9.67", "Mo 5.77 0.86 10.03", "Mo 7.08 3.69 10.41", "Mo 0.64 1.34 10.80", "Mo 1.92 4.10 11.24", "Mo 3.20 1.68 11.44", "Mo 4.50 4.67 12.07", "Mo 5.83 2.45 12.45", "Mo 7.11 0.04 12.54", "Mo 3.25 2.65 13.66", "Mo 1.97 5.06 13.75", "Mo 0.64 2.05 14.13", "Mo 7.06 4.29 14.76", "Mo 5.78 1.49 14.96", "Mo 4.50 3.95 15.40", "Mo 3.22 1.08 15.79", "Mo 1.91 3.48 16.18", "Mo 0.66 0.61 16.53", "Mo 7.08 2.95 16.95", "Mo 5.78 0.12 17.33", "Mo 4.50 2.50 17.71", "Mo 3.21 4.88 18.10", "Mo 1.93 2.03 18.48", "Mo 0.64 4.40 18.89", "Mo 7.07 1.54 19.25", "Mo 5.79 3.92 19.65", "Mo 4.50 1.07 20.05", "Mo 3.22 3.44 20.41", "Mo 1.93 0.59 20.82", "Mo 0.65 2.96 21.20", "Mo 7.08 0.11 21.60", "Mo 5.79 2.49 21.97", "Mo 4.50 4.89 22.36", "Mo 3.20 2.00 22.77", "Mo 1.95 4.36 23.13", "Mo 0.64 1.53 23.52", "Mo 7.08 3.89 23.90", "Mo 5.79 1.12 24.35", "Mo 4.52 3.55 24.55", "Mo 3.22 0.56 25.18", "Mo 1.89 2.78 25.55", "Mo 0.61 5.19 25.64"]}, "run_times": ["search for the boundary's low forms, on the learned potential NEP89 (in LAMMPS) and the learned potential PET-MAD, 2 runs: 262 to 483 s each on 16 vCPUs (AMD EPYC).", "r²SCAN relaxation of the bulk, in our DFT code (1 atoms): 12 s on 16 vCPUs (AMD EPYC).", "r²SCAN relaxation of one form of the boundary, with single points of it and of the perfect crystal, in our DFT code, 3 runs (66 atoms): 251 to 307 s each on 16 vCPUs (AMD EPYC).", "r²SCAN relaxation of one form of the boundary, with single points of it and of the perfect crystal, in our DFT code (130 atoms): 613 s on 32 vCPUs (AMD EPYC).", "r²SCAN single points of the bicrystal and the perfect crystal, in our DFT code, 3 runs (66 atoms): 641 to 999 s each on 16 vCPUs (AMD EPYC).", "search for the weakest cut, on the learned potential PET-MAD (66 atoms): 87 s on 16 vCPUs (AMD EPYC).", "r²SCAN relaxation and single point of the cleaved cell, in our DFT code (66 atoms): 2,075 s on 16 vCPUs (AMD EPYC).", "PBEsol relaxation of the bulk, in our DFT code (1 atoms): 13 s on 16 vCPUs (AMD EPYC).", "PBEsol single points of the bicrystal and the perfect crystal, in our DFT code (66 atoms): 478 s on 16 vCPUs (AMD EPYC).", "PBEsol single point of the cleaved cell, in our DFT code (66 atoms): 364 s on 16 vCPUs (AMD EPYC).", "RPBE relaxation of the bulk, in our DFT code (1 atoms): 13 s on 16 vCPUs (AMD EPYC).", "RPBE single points of the bicrystal and the perfect crystal, in our DFT code (66 atoms): 736 s on 16 vCPUs (AMD EPYC).", "RPBE single point of the cleaved cell, in our DFT code (66 atoms): 454 s on 16 vCPUs (AMD EPYC)."]}